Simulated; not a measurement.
{"formula": "NaCa3IrO6", "space_group": "R-3c", "property": "altermagnetism and spin splitting", "method": {"name": "r²SCAN", "program": "dft", "known_error": "Its classing of a given order agreed with a second analysis for all 137 antiferromagnets in our tests, so it is as sure as the calculated order and structure."}, "notes": ["These values belong to the calculated collinear order, which may well not be the real one, and another order would have others.", "The values leave out spin–orbit coupling.", "The remaining notes are on the crystal's structure and ground state.", "The magnetic orders were compared without spin–orbit coupling, which is strong on Ir, and can change which is lowest.", "r²SCAN can choose the wrong magnetic order, or give one to a crystal that really has none."], "caution": "The crystal's structure or ground state is in some doubt; see the notes after the results.", "structure": {"cell": {"a": 9.233, "c": 11.125}, "sites": [["Na", "6a", 0, 0, 0.25], ["Ca", "18e", 0.3552, 0, 0.25], ["Ir", "6b", 0, 0, 0], ["O", "36f", 0.0316, 0.1903, 0.3996]], "relaxed_in": "r²SCAN", "starting_structure": "a calculated one from the Materials Project"}, "values": {"is_altermagnet": false, "largest_spin_moment_within_a_sphere_μB": 0.79, "best_other_order_less_best_altermagnet_meV_per_magnetic_atom": -1.7}, "ground_state": {"method": "r²SCAN", "program": "dft", "energy_above_hull_meV_per_atom": 0, "magnetic_order": "antiferromagnetic"}, "notes_on_the_results": {"notes": ["In the calculated order, spins are opposed in all of the Ir–Ir pairs at 5.56 Å and in 1/3 at 5.64 Å. The real crystal's pattern can be another.", "It isn't an altermagnet, since a translation takes one spin's atoms to the other's, which makes the two spins' bands the same at every k-point. Of the orders that were searched, the best altermagnet lies 1.7 meV per Ir higher. That compares the best order of each sort on the structure and k-points of the search's rougher runs, and so leaves out what each gains by relaxing.", "The remaining notes are on the crystal's structure and ground state.", "In its magnetic order, a distortion strains the crystal by up to 1.1% and shifts atoms by up to 0.05 Å, which is averaged out in the structure that is given.", "The ground state's band edges weren't searched for again with spin–orbit coupling, so its gap with that may be too wide.", "Without a U, the gap in r²SCAN of a compound with moments on an open d shell can be several times too narrow.", "By the formula's charges, its Ir has four 5d electrons, and in an octahedron spin–orbit coupling usually leaves such an ion with no moment (J = 0). So the real crystal may well have no moments on Ir, and no order of them. In our tests K₂OsBr₆ and Ba₂YIrO₆ kept their moments even with the coupling, though both are really non-magnetic (Warzanowski et al., doi:10.1103/PhysRevB.108.125120, 2023; and Hammerath et al., arXiv:1707.06027, 2017)."]}}